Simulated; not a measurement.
{"formula": "HoHSe", "space_group": "P-6m2", "property": "surface energy and band edges", "of": {"face": "(1 1 -2 2)", "termination": "HoHSe, with HoHSe at 1.36 Å beneath it as cut"}, "method": {"name": "r²SCAN on a slab, with HSE06 for the band edges that are marked so", "program": "our DFT code", "known_error": "In our tests on ten faces, ionisation energies were on average 0.4 eV off in HSE06 and 0.8 in r²SCAN, and up to 1.1 and 1.7 too low (MgO), and seven faces' affinities 0.3 and 0.4 eV off on average, and up to 0.9 and 1.2; the surface energy is untested."}, "notes": ["The cut breaks 16.8 Ho–Se (2.93 Å) and 5.6 Ho–H (2.20 Å) bonds per nm², for the two new faces together.", "The band edges leave out the 4f levels of Ho, which may really lie in the gap and set the ionisation energy or the affinity.", "The slab is bare and stoichiometric. A learned potential (PET-OMat) chose its cut and starting positions, from which r²SCAN relaxed it, with its middle held. A reconstruction may have been missed.", "The remaining notes are on the crystal's structure and ground state.", "Ho is calculated as trivalent, with its 4f electrons held in the core, so their moment and levels are left out. Its PAW file is pslibrary's, regenerated with an added f projector that was set by agreement with VASP.", "The gap in r²SCAN is usually too narrow, but the 4f levels that are left out, above all Pr's and Tb's, can really lie inside a wide gap, and make the real one narrower still."], "caution": "The crystal's structure or ground state is in some doubt; see the notes after the results.", "values": {"surface_energy_J_per_m2": 1.12, "ionisation_energy_eV": 4.32, "electron_affinity_eV": 2.29, "ionisation_energy_hse06_eV": 4.48, "electron_affinity_hse06_eV": 2.24, "gap_at_face_eV": 2.02, "tensile_surface_stress_averaged_over_directions_N_per_m": 0.5, "outer_atoms_move_out_from_slab_middle_A": {"H": -0.06, "Ho": -0.23, "Se": 0.09}}, "structure": {"cell": {"a": 3.803, "c": 3.885}, "sites": [["Ho", "1a", 0, 0, 0], ["H", "1c", "1/3", "2/3", 0], ["Se", "1f", "2/3", "1/3", 0.5]], "relaxed_in": "r²SCAN", "starting_structure": "a calculated one from the Materials Project", "slab": {"atoms": 42, "thickness_A": 19.0, "surface_cell": {"a": 5.44, "b": 6.59, "gamma": 90.0}}}, "ground_state": {"method": "r²SCAN", "program": "our DFT code", "energy_above_hull_meV_per_atom": 0, "magnetic_order_without_4f_moments": "none"}, "notes_on_the_results": {"notes": ["Another cut of this face gives 1.05 J/m².", "The remaining notes are on the crystal's structure and ground state.", "Learned potentials relaxed some other structures of this formula and put them higher, and DFT didn't calculate them, so one may still be lower."]}, "run_times": {"this_property": ["The learned potential PET-OMat, first guess at the structure, which DFT may not use (3 atoms): 10 s on 4 vCPUs (Intel Xeon).", "The learned potential PET-OMat, screening and relaxations of candidate slabs, 4 runs (at most 128 atoms): from 31 s (1 face) to 2.1 min (12 faces) on 16 vCPUs, summing to 3.8 min.", "Our DFT code, r²SCAN relaxation in a fixed cell, 6 runs (cell with vacuum, 4 steps): from 14 s (36 atoms, 15 k-points) to 1.7 min (84 atoms, 6 k-points) on 16 vCPUs, summing to 4.2 min.", "Our DFT code, r²SCAN single point, 12 runs: from 7 s (3 atoms, 288 k-points) to 74 s (60 atoms, 3 k-points, cell with vacuum) on 4 vCPUs (Intel Xeon), summing to 6.0 min.", "Our DFT code, r²SCAN single point, 8 runs: from 14 s (36 atoms, 24 k-points, cell with vacuum) to 2.4 min (48 atoms, 80 k-points, cell with vacuum) on 16 vCPUs, summing to 7.0 min.", "Our DFT code, r²SCAN single point with band energies, 3 runs (cell with vacuum): from 31 s (36 atoms, 24 k-points, bands at 26 k-points) to 5.1 min (84 atoms, 8 k-points, bands at 18 k-points) on 16 vCPUs, summing to 6.7 min.", "Our DFT code, r²SCAN single point with band energies (3 atoms, 6×6×6 k-mesh, bands at 1 k-point): 5 s on 4 vCPUs (Intel Xeon).", "Our DFT code, HSE06 single point with band energies (3 atoms, 6×6×6 k-mesh, bands at 1 k-point): 20 s on 16 vCPUs (AMD EPYC).", "Our DFT code, HSE06 single point, 3 runs (cell with vacuum): from 4.3 min (24 atoms, 8 k-points) to 39 min (60 atoms, 3 k-points) on 16 vCPUs, summing to 51 min.", "Together these used 20 vCPU-hours.", "These runs were for 5 cuts of its faces together."]}}